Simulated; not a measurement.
{"property": "migration barrier of a dopant or an impurity", "host": "Al2O3", "host_structure": "corundum", "guest": "Cu", "defect": "interstitial Cu", "charge": 2, "unpaired_electrons": 1, "choice_of_charge": "A rough first look in r²SCAN tried the charges +2, +1 and 0. This one was taken as the lowest of those over part of the gap. It needn't be the stable one at a given Fermi level.", "definition": "The highest point of the lowest path that was found on which the guest can travel without end in at least one direction, counted from the defect's lowest form (a form is a relaxed local minimum), at a fixed charge and spin. As for diffusion in equilibrium, the path needn't pass through that form, though a guest that starts there has to get out of it first. The guest may take a host atom's site while that atom stays beside it (within 3.3 Å for the lowest form, unless the path has a lower one, and about 4.7 Å on the way, or 0.3 Å more in the larger cell). It leaves out the energy to form the defect, and any trapping at others.", "method": "Plane-wave PAW DFT in our DFT code, on the host's r²SCAN lattice, with the supercell fixed and all atoms free. Forms were relaxed from many starts and joined by climbing-image elastic bands, in r²SCAN at 420 eV, in 80 sites with one mean-value k-point. The search then went on from its low forms and hops in 270 sites with the Γ point. In all it took 87 relaxations and 63 bands in r²SCAN. r²SCAN's barrier is from single points on the deciding structures, at 520 eV with one mean-value k-point. HSE06's adds to each of those the change from r²SCAN to HSE06 in the 80-site cell, where both relaxed the forms and the bands. HSE06 had no search of its own. The number of unpaired electrons was held, and a path on which it changes could be lower. A charged cell has a uniform background, and no correction, which would nearly cancel in a barrier. There is no zero-point, thermal, spin–orbit or added dispersion term.", "known_errors": "Against measured barriers of interstitials, r²SCAN missed 13 in covalent semiconductors, mostly silicon, by 0.11 eV on average (at worst 0.75 too low); 5 of H, Li and He in TiO₂, SnO₂ and In₂O₃ by 0.42 eV on average (at worst 1.15 too low); and 10 loosely measured ones, most in nitrides, by 0.43 eV on average (at worst 1.15 too low). HSE06 did about as well. None was of a halogen or in HfO₂, ZrO₂ or Al₂O₃, and a measured barrier can include trapping or be along a harder direction. The search can miss a lower form or path. A second one, with other random starts and twice the effort, moved 3 of 97 barriers by over 0.1 eV. VASP, on the same structures, came within 0.02 eV of 18 r²SCAN barriers of closed-shell defects in hosts with a gap, on average, and 0.11 at worst.", "migration_barrier_eV": {"r2SCAN": 2.09, "HSE06": 2.01}, "r2SCAN_barrier_is_for_travel": "in all three dimensions", "directions": {"about": "These are r²SCAN's as relaxed, and those by extent count from form A. Directions and planes are in the conventional cell, and stand for their equivalents, which together may span more dimensions than one path does. All but the lowest had a lighter search, and so are upper bounds.", "r2SCAN_barriers_by_extent_of_travel_eV": {"in all three dimensions": 2.09}}, "path": {"about": "Structures and energies here are r²SCAN's as relaxed, before the final single points, and energies count from form A. A letter stands for all of a form's copies by symmetry, and a hop may be taken either way. Up to five of the lowest forms are listed, with those on the path. Other atoms than those named may lie well off their sites.", "forms": {"A": {"r2SCAN_energy_eV": 0.0, "is": "Cu between the sites. Nearest to the guest are 6 O at 1.91 to 2.04 Å and 2 Al at 2.25 Å."}, "B": {"r2SCAN_energy_eV": 0.49, "is": "Cu 0.4 Å from a site of Al, with a displaced Al atom 2.2 Å from it. Nearest to the guest are 6 O at 1.87 to 2.16 Å and 1 Al at 2.24 Å."}, "C": {"r2SCAN_energy_eV": 0.74, "is": "Cu on a site of Al, with a displaced Al atom 2.8 Å from it. Nearest to the guest are 5 O at 1.91 to 2.08 Å and 1 O at 2.30 Å."}, "D": {"r2SCAN_energy_eV": 1.5, "is": "Cu between the sites, with a displaced Al atom 2.9 Å from it. Nearest to the guest are 3 O at 1.76 to 1.81 Å."}, "E": {"r2SCAN_energy_eV": 1.63, "is": "Cu between the sites. Nearest to the guest are 6 O at 1.90 to 2.13 Å and 2 Al at 2.25 to 2.27 Å."}}, "hops": [{"hop": 1, "between": ["A", "E"], "largest_moves": "Al by 1.5 Å", "r2SCAN_energies_along_it_eV": [0.0, 0.2, 1.27, 1.82, 1.63]}, {"hop": 2, "between": ["E", "B"], "largest_moves": "Cu by 2.6 Å", "r2SCAN_energies_along_it_eV": [1.63, 2.09, 1.99, 1.72, 1.45, 0.71, 0.49], "is_the_highest": true, "its_moments_or_occupations_change_on_the_way": true}], "a_sequence_of_hops_that_repeats": [1, 2, 2, 1], "at_the_highest_saddle": "Nearest to the guest are 2 O at 1.77 to 1.78 Å and 2 O at 2.01 to 2.05 Å.", "in_HSE06": "Its value is from another path than this one, which comes close in r²SCAN."}, "r2SCAN_as_relaxed_by_sites_in_the_supercell_eV": {"80": 2.02, "270": 2.09, "80, for the larger cell's form and saddle": 2.02}, "structures": {"about": "The cells are the host's r²SCAN ones. The atoms are those within 4.5 Å of the guest, in Å from it, as r²SCAN relaxed them. The saddle needn't lie beside the lowest form.", "space_group": "R-3c (167)", "conventional_cell_ang": [[4.759, 0.0, 0.0], [-2.379, 4.121, 0.0], [0.0, 0.0, 12.995]], "supercell_ang": [[-7.138, -12.364, 0.0], [-7.138, 12.364, 0.0], [0.0, -8.242, -12.995]], "lowest_form": ["Cu 0.00 0.00 0.00", "O 0.75 1.40 -1.07", "O -0.75 -1.40 1.07", "O -0.88 1.40 1.14", "O 0.88 -1.40 -1.14", "O -1.68 -0.07 -1.16", "O 1.68 0.07 1.16", "Al -0.02 -0.02 -2.25", "Al 0.02 0.02 2.25", "Al 0.00 2.82 0.26", "Al 0.00 -2.82 -0.26", "Al -2.46 -1.39 0.22", "Al 2.46 1.39 -0.22", "Al -2.45 1.41 -0.26", "Al 2.45 -1.42 0.26", "O -1.44 2.73 -1.08", "O 1.44 -2.73 1.08", "O -3.09 0.12 1.07", "O 3.09 -0.12 -1.07", "O -1.65 -2.61 -1.08", "O 1.65 2.61 1.08", "O -1.47 0.03 3.31", "O 1.47 -0.03 -3.31", "O -0.72 1.29 -3.31", "O 0.72 -1.29 3.31", "O -0.77 -1.27 -3.33", "O 0.77 1.27 3.33", "Al -2.41 1.39 2.43", "Al 2.41 -1.39 -2.43", "Al -0.02 2.78 -2.44", "Al 0.02 -2.78 2.44", "Al -2.42 -1.39 -2.45", "Al 2.42 1.39 2.45", "O 0.73 3.98 -1.08", "O -0.73 -3.98 1.08", "O -3.10 2.63 1.08", "O 3.10 -2.64 -1.08", "O -3.84 -1.37 -1.09", "O 3.85 1.37 1.09", "O -3.30 -2.75 1.08", "O 3.30 2.75 -1.08", "O -0.74 4.25 1.09", "O 0.74 -4.25 -1.09", "O -4.05 1.49 -1.09", "O 4.05 -1.49 1.09"], "highest_saddle": ["Cu 0.00 0.00 0.00", "O -0.97 -0.61 1.35", "O 0.00 1.07 -1.42", "O 1.51 0.92 0.97", "O -0.18 -1.71 -1.12", "Al 0.75 -0.53 2.15", "Al 0.82 -0.46 -2.23", "Al 0.67 2.47 0.23", "Al -1.77 -1.86 0.25", "O -0.87 2.21 1.11", "O 1.44 -1.91 1.07", "O 2.34 -0.52 -1.19", "O -2.41 -0.55 -1.19", "Al -1.75 0.98 -1.91", "Al -1.71 0.95 2.26", "Al 3.09 0.96 -0.32", "Al 0.72 -3.19 -0.27", "O -0.02 0.79 3.25", "O 2.15 2.33 -1.15", "O -0.84 -0.37 -3.27", "O -0.75 -3.21 1.02", "O -3.18 0.91 1.13", "Al -1.73 -1.85 -2.48", "Al 0.79 2.36 -2.52", "Al 3.09 -1.81 0.19", "O -2.58 2.38 -1.20", "O 0.05 -1.77 3.33", "O -0.02 3.60 -1.15", "O 1.46 0.83 -3.42", "O 3.78 -0.30 1.02", "O 2.21 -0.42 3.24", "O 2.34 -3.04 -1.15", "O -3.37 -1.93 1.03", "Al 3.12 0.95 2.37", "O -2.40 -3.05 -1.13", "O 1.46 -1.69 -3.38", "Al 0.71 -3.23 2.38", "O -0.97 2.32 -3.26", "O -2.60 -0.44 3.24", "O 1.46 3.85 1.03", "Al 3.14 -1.82 -2.48", "Al -1.66 3.67 1.87", "O 3.78 2.19 1.02"]}, "warnings_in_any_run_including_those_set_aside": {"cutoff_below_recommended": "The cutoff of 420 eV is below the recommended 500 eV.", "lost_moment": "An atom or the cell lost its initial magnetic moment.", "changed_orbitals": "An atom's p, d or f electrons moved to other orbitals or atoms between two SCF runs.", "changed_spin": "The magnetic moment of an atom or the cell changed by 0.3 Bohr magnetons between two SCF runs.", "neb_electronic_states": "The barrier may be based on energies from two different electronic states.", "neb_end_point": "The first end point is at least 1.129 eV higher than another geometry on the same side of the energy maximum, so the barrier from this end point is underestimated."}, "run_times": ["a first look at one charge, with several r²SCAN relaxations side by side, in our DFT code (81 atoms): 182 s on 16 vCPUs (AMD EPYC).", "a stretch of the search, which is many r²SCAN relaxations and elastic bands, in our DFT code, 3 runs (81 to 271 atoms): 1,300 to 3,823 s each on 16 vCPUs (AMD EPYC).", "r²SCAN single point, in our DFT code, 2 runs (81 atoms): 11 to 15 s each on 16 vCPUs (AMD EPYC).", "r²SCAN single point, at the higher cutoff and on the finer mesh, in our DFT code, 4 runs (271 atoms): 77 to 99 s each on 16 vCPUs (AMD EPYC).", "relaxations in r²SCAN and then in HSE06, in our DFT code (81 atoms): 135 s on 16 vCPUs (AMD EPYC).", "elastic bands in r²SCAN and then in HSE06, with their ends' relaxations, in our DFT code, 3 runs (81 atoms): 415 to 619 s each on 16 vCPUs (AMD EPYC).", "HSE06 single point, in our DFT code (81 atoms): 61 s on 16 vCPUs (AMD EPYC)."]}